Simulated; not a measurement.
{"formula": "AlV3O6", "space_group": "C2", "property": "phonon spectrum", "method": {"name": "harmonic phonons by finite displacements in r²SCAN+U", "program": "Our DFT code for the forces and phonopy 4.13 for the interpolation, with our own scripts for the force constants and sums", "known_error": "In our tests of r²SCAN, 11 of 136 crystals with a measured structure had an imaginary mode, and in 7 crystals whose lowest mode was at 20i to 73i cm⁻¹, VASP's lay within 9 cm⁻¹ of it."}, "notes": ["The force constants are from frozen waves at 6 distinct wavevectors, on a superlattice that is at least 11 Å across.", "The zone's boundary is listed only where a wave doubles the cell.", "The forces are those of its calculated ferrimagnetic order at 0 K.", "The dispersion's lines are in the reciprocal axes of the conventional cell, and run from Γ up to the wave that doubles the primitive cell. A point with * is interpolated, which is least sure for the lowest branches, and can make a real mode imaginary. Without the LO–TO splitting, its longitudinal modes may be too low at ζ = 0, and any interpolated point is less sure. Only the lowest and the highest modes are listed, and … stands for the rest.", "A negative frequency is an imaginary one.", "Wavevectors q are in the reciprocal axes of the conventional cell.", "The remaining notes are on the crystal's structure and ground state.", "In our tests on oxides, the gap in r²SCAN with a U missed measured ones by 0.5 eV on average, and was about as often too wide as too narrow.", "r²SCAN+U can choose the wrong magnetic order, or give one to a crystal that really has none.", "With a U, an order of the d orbitals can distort a crystal far more than it really does."], "caution": "Some of these results are doubtful; see the notes after them.", "structure": {"cell": {"a": 10.132, "b": 5.845, "c": 14.361, "beta": 90.18}, "sites": [["Al", "4c", 0.0012, 0, 0.1281], ["Al", "4c", 0.1672, 0.4923, 0.4546], ["V", "2a", 0, 0.4973, 0], ["V", "2b", 0, 0.9888, 0.5], ["V", "4c", 0.0867, 0.2508, 0.667], ["V", "4c", 0.0886, 0.7361, 0.669], ["V", "4c", 0.1656, 0.5052, 0.8279], ["V", "4c", 0.1663, 0.9923, 0.3325], ["V", "4c", 0.2499, 0.2486, 0.9987], ["O", "4c", 0.0024, 0.995, 0.253], ["O", "4c", 0.0146, 0.4923, 0.7398], ["O", "4c", 0.0783, 0.7428, 0.4186], ["O", "4c", 0.08, 0.2369, 0.4182], ["O", "4c", 0.0828, 0.747, 0.9138], ["O", "4c", 0.0837, 0.2503, 0.9138], ["O", "4c", 0.1654, 0.9929, 0.5846], ["O", "4c", 0.1668, 0.4974, 0.063], ["O", "4c", 0.1674, 0.999, 0.0848], ["O", "4c", 0.1735, 0.4935, 0.5792], ["O", "4c", 0.2416, 0.2765, 0.7409], ["O", "4c", 0.2425, 0.724, 0.7434]], "relaxed_in": "r²SCAN+U (U = 1 eV on V)", "starting_structure": "a calculated one from the Materials Project"}, "values": {"has_imaginary_modes": true, "most_imaginary_frequency_cm-1": -305, "most_imaginary_at": "q = (0, 0, 1/2)", "highest_frequency_cm-1": 751, "optical_frequencies_at_gamma_cm-1": [-304, 83, 85, 100, 102, 143, 156, 158, 159, 161, 171, 176, 179, 183, 196, 201, 214, 216, 217, 220, 223, 233, 238, 241, 242, 243, 247, 260, 263, 269, 272, 293, 305, 311, 316, 330, 336, 337, 347, 347, 359, 359, 366, 374, 378, 379, 383, 385, 393, 395, 396, 399, 401, 405, 406, 409, 411, 415, 417, 418, 421, 424, 434, 434, 437, 441, 441, 443, 444, 452, 454, 459, 463, 470, 471, 475, 481, 484, 485, 495, 505, 511, 529, 533, 539, 542, 545, 548, 550, 554, 566, 568, 574, 577, 590, 591, 615, 619, 621, 629, 636, 651, 653, 654, 658, 664, 664, 669, 677, 681, 684, 700, 704, 724, 725, 737, 751], "frequencies_at_zone_boundary_cm-1": {"q = (0, 0, 1/2)": [-305, 44, 44, 51, 51, 84, 95, 115, 118, 152, 153, 158, 160, 165, 167, 186, 196, 201, 207, 214, 216, 221, 226, 228, 232, 233, 238, 241, 248, 252, 256, 262, 270, 274, 285, 308, 311, 314, 318, 338, 341, 341, 345, 361, 363, 366, 375, 377, 378, 385, 390, 392, 393, 396, 401, 405, 405, 408, 411, 412, 415, 416, 419, 423, 426, 428, 432, 436, 437, 438, 445, 445, 449, 452, 456, 464, 468, 477, 480, 483, 483, 495, 505, 509, 510, 517, 532, 539, 543, 544, 548, 549, 554, 567, 568, 575, 578, 588, 592, 616, 616, 622, 629, 637, 651, 654, 654, 658, 664, 664, 668, 678, 684, 689, 700, 700, 723, 726, 735, 751], "q = (1, 0, 1/2)": [77, 113, 115, 115, 121, 146, 147, 151, 154, 161, 164, 167, 167, 182, 183, 188, 195, 209, 211, 212, 218, 224, 232, 236, 240, 245, 247, 253, 255, 261, 261, 269, 271, 283, 296, 302, 314, 330, 332, 339, 340, 340, 349, 351, 361, 364, 365, 376, 378, 378, 386, 389, 391, 393, 395, 400, 405, 411, 412, 414, 417, 418, 419, 423, 425, 426, 431, 432, 439, 441, 446, 453, 455, 456, 460, 461, 463, 468, 473, 475, 477, 485, 506, 508, 510, 515, 520, 534, 545, 552, 552, 556, 567, 573, 576, 590, 590, 597, 600, 600, 608, 609, 617, 630, 649, 653, 656, 657, 669, 675, 677, 681, 690, 702, 710, 711, 716, 723, 732, 744], "q = (1, 0, 0)": [79, 108, 118, 124, 127, 134, 138, 145, 158, 161, 164, 170, 172, 178, 186, 192, 196, 201, 210, 219, 221, 230, 231, 238, 239, 241, 245, 246, 252, 254, 263, 272, 272, 284, 302, 302, 314, 324, 329, 332, 344, 345, 349, 349, 360, 371, 371, 377, 377, 380, 382, 387, 388, 393, 394, 401, 405, 410, 412, 414, 416, 418, 420, 423, 425, 426, 431, 432, 435, 445, 448, 450, 454, 455, 457, 460, 463, 466, 474, 474, 481, 495, 500, 507, 512, 513, 519, 532, 546, 550, 553, 557, 564, 574, 575, 587, 593, 599, 599, 602, 606, 610, 616, 630, 649, 653, 656, 657, 669, 675, 677, 681, 691, 703, 708, 711, 716, 723, 736, 741], "q = (1/2, 1/2, 1/2)": [101, 114, 115, 118, 121, 142, 144, 152, 155, 159, 163, 166, 171, 183, 184, 193, 199, 199, 207, 214, 216, 218, 224, 231, 233, 242, 245, 253, 253, 256, 257, 271, 274, 282, 301, 307, 308, 327, 335, 338, 343, 345, 351, 359, 362, 365, 370, 374, 377, 382, 385, 386, 388, 391, 395, 398, 401, 403, 408, 409, 410, 419, 420, 422, 424, 427, 432, 434, 436, 441, 444, 448, 453, 458, 459, 463, 466, 470, 474, 477, 486, 494, 509, 512, 514, 518, 530, 533, 545, 550, 553, 555, 563, 569, 572, 577, 581, 591, 600, 602, 609, 612, 627, 632, 651, 655, 657, 662, 672, 675, 678, 684, 689, 702, 704, 711, 716, 720, 733, 745], "q = (1/2, 1/2, 0)": [105, 111, 119, 124, 126, 136, 138, 147, 148, 163, 164, 167, 174, 180, 186, 191, 196, 201, 210, 214, 220, 222, 225, 231, 235, 240, 242, 248, 250, 252, 262, 268, 280, 285, 298, 305, 312, 325, 329, 336, 344, 347, 352, 358, 366, 369, 372, 374, 376, 380, 382, 385, 389, 391, 393, 400, 401, 403, 407, 410, 413, 416, 420, 423, 426, 427, 430, 433, 438, 441, 443, 445, 452, 453, 462, 463, 465, 470, 475, 481, 486, 501, 505, 511, 513, 516, 531, 533, 547, 550, 552, 555, 564, 569, 571, 578, 582, 590, 601, 602, 609, 612, 626, 633, 652, 654, 657, 663, 671, 677, 677, 684, 689, 700, 708, 712, 715, 718, 736, 743]}, "dispersion_cm-1": {"(ζ, 0, 0)": {"ζ = 0": [-304, 0, 0, 0, 83, 85, 100, 102, 143, 156, 158, 159, 161, 171, 176, 179, 183, "…", 704, 724, 725, 737, 751], "ζ = 1/2*": [-154, 65, 66, 97, 109, 115, 119, 128, 144, 151, 158, 165, 172, 174, 182, "…", 709, 718, 725, 731, 746], "ζ = 1": [79, 108, 118, 124, 127, 134, 138, 145, 157, 161, 164, 170, 172, 178, 186, "…", 711, 716, 723, 736, 741]}, "(0, ζ, 0)": {"ζ = 0": [-304, 0, 0, 0, 83, 85, 100, 102, 143, 156, 158, 159, 161, 171, 176, 179, 183, "…", 704, 724, 725, 737, 751], "ζ = 1/2*": [88, 109, 118, 123, 132, 140, 143, 154, 159, 162, 167, 171, 172, 178, 187, "…", 711, 713, 724, 735, 739], "ζ = 1": [79, 108, 118, 124, 127, 134, 138, 145, 157, 161, 164, 170, 172, 178, 186, "…", 711, 716, 723, 736, 741]}, "(0, 0, ζ)": {"ζ = 0": [-304, 0, 0, 0, 83, 85, 100, 102, 143, 156, 158, 159, 161, 171, 176, 179, 183, "…", 704, 724, 725, 737, 751], "ζ = 1/4*": [-305, 24, 24, 45, 70, 70, 110, 111, 130, 146, 156, 158, 160, 168, 172, "…", 703, 723, 726, 736, 751], "ζ = 11/24*": [-305, 42, 42, 53, 53, 80, 98, 115, 118, 151, 154, 158, 160, 165, 167, "…", 700, 723, 726, 735, 751], "ζ = 1/2": [-305, 44, 44, 51, 51, 84, 95, 115, 118, 152, 153, 158, 160, 165, 167, "…", 700, 723, 726, 735, 751]}}, "density_of_states": {"bin_width_cm-1": 40, "percent_of_modes": [0, 1, 3, 4, 6, 7, 6, 3, 5, 10, 11, 9, 5, 5, 6, 4, 6, 5, 2], "percent_imaginary": 0.3}, "mean_frequency_cm-1": null, "zero_point_energy_meV_per_atom": null, "vibrational_entropy_J_per_K_mol_atoms": null, "isochoric_heat_capacity_J_per_K_mol_atoms": null}, "ground_state": {"method": "r²SCAN+U", "program": "our DFT code", "energy_above_hull_meV_per_atom": 76, "magnetic_order": "ferrimagnetic", "kind_of_order_is_decided_in_this_method": false}, "notes_on_the_results": {"notes": ["With so small a gap the electrons are smeared by 0.15 eV, as a metal's are, which can put some of them across it.", "The band gap in r²SCAN+U is too small for Born charges, so the LO–TO splitting is left out near Γ, and the top of each band of modes may be too low. So may the highest frequency, and any gap between the bands may be too wide or not be real.", "There are imaginary modes at 2 of the 6 wavevectors that were calculated. The lowest calculated mode is 305i cm⁻¹ at q = (0, 0, 1/2). It has 100% of its kinetic energy on O. O moves furthest. So the crystal, as calculated, would distort at 0 K.", "The sums over the modes don't count as values, since they need every mode to be real. With every imaginary mode, which is 0.3% of all, taken as a real one of the same size, the sums over the zone give a mean frequency of 411 cm⁻¹, a zero-point energy of 76.5 meV per atom, and at 298 K an entropy of 14.9 and a heat capacity of 17.8 J/(K·mol of atoms). The lowest gap in the spectrum runs from 641 to 649 cm⁻¹.", "Its d or f orbitals are ordered, and how its modes split depends on which of their states the search found.", "The remaining notes are on the crystal's structure and ground state.", "The crystal's relaxation began in space group P-3m1 with 40 atoms in the primitive cell, and didn't keep that symmetry.", "The magnetic order is undecided, since the lowest states are too close to rank with confidence.", "The gap depends on the order: in r²SCAN+U and on the same k-points, another state, with a net moment of 1.0 μB per formula unit, has a gap that is 0.06 eV wider."]}, "run_times": {"this_property": ["Our DFT code, r²SCAN+U single point, 545 runs (spin-polarised): from 2.9 min (40 atoms, 128 k-points) to 24 min (80 atoms, 64 k-points) on 16 vCPUs, summing to 95 h.", "phonopy, phonon spectrum and thermal properties from given force constants (40 atoms): 7 s on 4 vCPUs (Intel Xeon).", "phonopy, phonon density of states from given force constants (40 atoms): 3 s on 4 vCPUs (Intel Xeon).", "phonopy, phonon dispersion from given force constants (40 atoms): 1 s on 4 vCPUs (Intel Xeon).", "Together these used 1523 vCPU-hours."]}}